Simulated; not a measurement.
{"material": "amorphous SiO₂/largely crystalline HfO₂ with an oxide layer of La, at 10.9×10¹⁴ cations/cm²", "family": "thinner and thicker dipole layers between amorphous silica and largely crystalline hafnia", "design": {"dopant": "La", "codopant": null, "share": 50, "cations": 12}, "added_cations_1e14_per_cm2": {"La": 10.88}, "method": "Learned potentials made this structure. NEP89 quenched the two films, and PET-MAD relaxed them, and then, with every mass set to 25 u, melted the middle of the stack at 5000 K, held it at 3200 K for 4.5 ps, cooled it to 1400 K in 9 ps and then to 100 K, and relaxed it. r²SCAN at 500 eV (PAW, Γ point, dipole correction) then relaxed it for up to 12 steps, towards 0.12 eV/Å. Atoms tagged 0 stayed where the potentials put them, and those tagged 2 moved as one body. The undoped stacks' and crystalline oxides' values were calculated beforehand in the DFT code, with the same PAW files. A threshold shift is the vacuum step of a blank, which is the same stack with a layer of HfO₂, less this stack's. The blank's layer has as many cations as this one. What HSE06 adds to the blank is taken from a blank with eight. No cell was tested for whether bonds still join the silica to the hafnia.", "check_against_measurements": "At this dose the method failed its check. With La, Al and Y, mean shifts from the blank were 0.37 V off, where predicting no shift gives 0.29, though the three came out in the measured order. From the stack with no layer, which wasn't the check's zero, they were 0.20 V off. The measured values were interpolated or scaled from other doses, and the other elements and quantities are unchecked at this one. Measured with La alone, in other stacks: −55 mV for each 10¹⁴/cm² (Suarez-Segovia et al., IEEE Electron Device Letters), and −0.35 V from a cap of unknown dose (Sato et al., VLSI Symposium 2008).", "limits": "There is no silicon channel, gate metal or fixed charge, and the layer was put at the interface by hand. The potentials have no explicit long-range electrostatics. PET-MAD's energies favour large dipoles more than r²SCAN's do, so it probably exaggerates differences between layers. The slab's free faces can set its gap. The melt's height is fixed by an assumed volume for each oxide, which the added thickness mostly repeats.", "note": "This is one small glass. Its step scatters from glass to glass by 0.6 to 1.2 V, depending on the layer, so only the mean of many is a prediction. A state's shares are as the DFT code divides it among the atoms, and another division would give other shares.", "zero_of_the_shifts": "The blank only adds HfO₂ to HfO₂, which should shift nothing, yet its vacuum step lies 0.41 ± 0.05 V from that of the stack with no layer, for an unknown cause. So the zero of these shifts is unsure by about that much, and those from the blank were mostly more negative than the measured ones.", "threshold_shift_of_all_cells_V": {"mean": -0.911, "standard_error": 0.063, "cells": 128, "mean_from_the_stack_with_no_layer": -0.501}, "r2SCAN": {"vacuum_step_hafnia_less_silica_eV": -0.3, "slab_gap_eV": 3.844, "highest_filled_state_shares": {"Si": 0.0, "O": 0.89, "Hf": 0.01, "La": 0.1}, "lowest_empty_state_shares": {"Si": 0.36, "O": 0.62, "Hf": 0.0, "La": 0.02}, "threshold_shift_V": -1.42, "largest_force_left_eV_per_angstrom": 0.145, "dopants": {"La": {"effective_coordination_number": 5.44, "oxygen_bond_angstrom": 2.429, "share_of_its_oxygens_on_Si": 0.38, "share_of_its_oxygens_on_Hf": 0.48}}, "Si_O_Si_bridges": 41, "oxygens_on_one_Si": 14, "O_O_bonds": 0}, "structure_from_the_learned_potentials": {"cell_angstrom": [10.5, 10.5, 31.0], "elements": "Si O O Si Si O O O O Si O O O Si O Si O Si O O O O Si O Si Si Si Si O O Si O O O Si Si Si Si O O O O Si O O O Si O O O O O O O O Si O O O O O O O O O Si O Si O Si O Si O O O Hf O O Hf O Hf Hf Hf O O Hf Hf O Hf O O O Hf O Hf O O O O O Hf Hf O O Hf O Hf O O O O O O Hf Hf O O Hf O O O O O Hf O Hf O O O Hf O Hf O O O Hf Hf O O Hf O O O O La O O La O La O O O La O La O La O O La O O O La La O La O La O O La O", "tags": "011110101110101011011100011100110011010010000101001111111101111000100001212211212121211222211211112122212211112111122122121122222212211212112121111111111111111111111111111111", "positions_angstrom": [[6.169, 8.598, 8.398], [0.889, 1.551, 12.104], [9.408, 3.122, 9.518], [0.196, 0.292, 11.394], [6.368, 5.303, 10.271], [3.147, 6.063, 6.639], [1.667, 3.725, 13.139], [7.966, 6.501, 5.896], [5.503, 8.451, 9.879], [9.464, 9.446, 14.004], [10.34, 10.135, 15.147], [3.481, 0.656, 8.059], [5.523, 6.188, 11.35], [1.668, 5.991, 7.329], [9.81, 7.883, 13.818], [1.436, 3.488, 6.03], [1.386, 9.768, 10.995], [1.11, 2.239, 13.588], [7.749, 8.847, 8.59], [6.235, 0.799, 18.646], [5.051, 1.397, 10.047], [1.112, 7.237, 11.385], [9.06, 3.06, 6.376], [9.16, 4.525, 7.02], [2.323, 1.757, 8.246], [9.288, 4.145, 10.745], [9.146, 3.687, 13.733], [1.333, 6.057, 10.301], [2.502, 4.258, 5.017], [5.231, 5.897, 5.239], [8.272, 7.431, 9.331], [6.963, 6.405, 9.257], [0.892, 1.212, 8.768], [1.892, 6.64, 8.809], [5.061, 7.786, 11.319], [7.045, 1.726, 17.57], [6.396, 6.218, 6.383], [2.029, 8.522, 11.849], [6.425, 4.864, 7.32], [9.197, 1.808, 7.409], [7.62, 3.561, 14.166], [5.918, 7.503, 7.238], [6.14, 3.351, 6.743], [2.119, 2.193, 6.694], [5.834, 2.175, 7.813], [3.034, 2.846, 9.268], [3.899, 4.96, 5.666], [3.494, 8.089, 11.318], [10.445, 3.09, 5.435], [4.702, 3.563, 5.994], [3.55, 5.349, 13.391], [3.93, 3.146, 11.794], [10.394, 5.276, 10.371], [7.77, 4.765, 10.932], [2.449, 5.069, 10.935], [4.358, 2.888, 10.254], [5.414, 4.074, 9.834], [9.563, 0.648, 10.166], [7.493, 2.953, 5.86], [6.68, 1.294, 12.373], [5.912, 8.467, 12.477], [8.61, 7.747, 10.839], [10.178, 2.566, 14.396], [9.209, 6.753, 8.227], [0.376, 6.528, 6.408], [5.028, 0.92, 8.477], [7.843, 9.59, 14.02], [9.854, 1.72, 8.891], [5.696, 10.062, 7.977], [9.309, 6.097, 6.778], [1.32, 4.409, 7.39], [2.936, 4.344, 12.325], [7.35, 10.183, 24.166], [9.584, 9.58, 18.301], [2.097, 2.448, 25.931], [5.601, 3.819, 24.456], [2.081, 8.729, 17.978], [7.688, 0.562, 20.952], [3.852, 6.403, 25.559], [2.123, 8.821, 22.27], [2.1, 3.818, 24.458], [5.651, 10.352, 20.363], [9.1, 9.069, 24.458], [5.478, 1.101, 21.967], [5.603, 5.258, 25.982], [7.204, 2.304, 21.85], [0.502, 7.449, 21.926], [7.349, 7.657, 23.974], [0.352, 6.404, 25.559], [0.348, 7.656, 23.974], [9.1, 7.699, 25.932], [5.651, 8.916, 22.291], [0.328, 7.612, 18.118], [5.602, 0.008, 25.981], [1.995, 5.015, 20.598], [9.005, 6.534, 18.185], [2.211, 6.348, 22.115], [9.097, 3.155, 22.152], [2.098, 7.698, 25.934], [3.983, 1.084, 19.966], [2.1, 9.068, 24.46], [7.352, 6.404, 25.558], [3.845, 7.656, 23.975], [7.637, 0.771, 16.356], [0.351, 1.155, 25.556], [0.35, 10.182, 24.168], [0.527, 2.301, 21.792], [7.538, 6.106, 20.601], [2.166, 1.128, 21.883], [10.472, 5.711, 21.143], [0.347, 2.406, 23.972], [9.695, 5.192, 13.935], [0.766, 3.364, 20.082], [7.179, 7.109, 18.692], [7.164, 7.593, 21.92], [9.1, 0.007, 25.982], [3.844, 2.406, 23.972], [5.541, 4.953, 20.611], [0.352, 4.933, 24.169], [2.101, 0.007, 25.982], [2.109, 3.652, 22.318], [5.598, 2.449, 25.927], [4.164, 8.889, 20.182], [3.842, 7.63, 21.796], [2.103, 5.256, 25.983], [3.851, 1.155, 25.557], [9.098, 2.449, 25.928], [3.851, 4.932, 24.168], [5.598, 7.699, 25.93], [9.101, 3.82, 24.456], [6.98, 3.472, 20.263], [7.351, 1.156, 25.555], [3.85, 10.182, 24.168], [0.282, 8.429, 20.192], [3.802, 6.183, 20.27], [5.6, 9.07, 24.457], [3.801, 2.256, 21.754], [7.346, 2.408, 23.971], [5.532, 3.631, 22.337], [9.136, 9.777, 20.26], [9.102, 5.258, 25.982], [9.067, 8.574, 22.191], [7.352, 4.935, 24.166], [5.523, 6.372, 22.097], [2.432, 9.885, 15.616], [1.432, 6.084, 18.905], [7.223, 8.663, 20.098], [3.775, 2.545, 17.948], [4.576, 0.041, 15.324], [1.22, 6.451, 14.312], [9.433, 3.374, 12.127], [3.799, 3.696, 20.226], [3.601, 4.607, 16.969], [8.012, 6.68, 13.065], [9.693, 10.137, 12.476], [5.019, 5.142, 15.262], [1.887, 1.058, 17.645], [7.371, 10.116, 11.425], [5.886, 5.61, 18.668], [5.922, 2.697, 16.835], [5.958, 8.689, 15.428], [6.733, 6.552, 14.843], [2.055, 1.456, 14.571], [5.936, 8.139, 17.62], [6.345, 1.513, 14.51], [3.668, 6.887, 17.95], [8.435, 2.443, 18.11], [9.114, 4.399, 19.651], [4.028, 7.272, 15.654], [10.047, 1.051, 16.966], [0.808, 7.228, 16.255], [10.391, 0.737, 20.639], [2.084, 10.219, 19.826], [2.008, 8.655, 13.434]]}, "structure_after_r2SCAN": {"cell_angstrom": [10.5, 10.5, 31.0], "elements": "Si O O Si Si O O O O Si O O O Si O Si O Si O O O O Si O Si Si Si Si O O Si O O O Si Si Si Si O O O O Si O O O Si O O O O O O O O Si O O O O O O O O O Si O Si O Si O Si O O O Hf O O Hf O Hf Hf Hf O O Hf Hf O Hf O O O Hf O Hf O O O O O Hf Hf O O Hf O Hf O O O O O O Hf Hf O O Hf O O O O O Hf O Hf O O O Hf O Hf O O O Hf Hf O O Hf O O O O La O O La O La O O O La O La O La O O La O O O La La O La O La O O La O", "tags": "011110101110101011011100011100110011010010000101001111111101111000100001212211212121211222211211112122212211112111122122121122222212211212112121111111111111111111111111111111", "positions_angstrom": [[6.169, 8.598, 8.398], [0.794, 1.686, 11.962], [9.438, 3.121, 9.522], [0.207, 0.341, 11.311], [6.36, 5.34, 10.246], [3.147, 6.063, 6.639], [1.576, 3.904, 13.008], [7.966, 6.501, 5.896], [5.509, 8.49, 9.884], [9.556, 9.39, 13.892], [10.218, 10.235, 15.071], [3.481, 0.656, 8.059], [5.505, 6.218, 11.321], [1.668, 5.991, 7.329], [9.994, 7.856, 13.763], [1.436, 3.488, 6.03], [1.435, 9.868, 10.901], [0.961, 2.433, 13.428], [7.749, 8.847, 8.59], [5.792, 1.315, 18.255], [5.045, 1.421, 10.039], [1.071, 7.317, 11.303], [9.06, 3.06, 6.376], [9.16, 4.525, 7.02], [2.323, 1.757, 8.246], [9.308, 4.232, 10.674], [9.058, 3.892, 13.696], [1.372, 6.098, 10.302], [2.502, 4.258, 5.017], [5.231, 5.897, 5.239], [8.265, 7.436, 9.345], [6.927, 6.445, 9.219], [0.892, 1.212, 8.768], [1.892, 6.64, 8.809], [5.035, 7.806, 11.302], [6.556, 2.216, 17.128], [6.396, 6.218, 6.383], [2.003, 8.58, 11.753], [6.425, 4.864, 7.32], [9.197, 1.808, 7.409], [7.478, 3.979, 13.925], [5.918, 7.503, 7.238], [6.14, 3.351, 6.743], [2.119, 2.193, 6.694], [5.834, 2.175, 7.813], [3.022, 2.873, 9.24], [3.899, 4.96, 5.666], [3.463, 8.087, 11.256], [10.445, 3.09, 5.435], [4.702, 3.563, 5.994], [3.763, 5.154, 13.473], [3.887, 3.113, 11.772], [10.467, 5.285, 10.27], [7.769, 4.766, 10.799], [2.557, 5.202, 10.97], [4.342, 2.911, 10.223], [5.378, 4.111, 9.824], [9.533, 0.63, 10.118], [7.493, 2.953, 5.86], [6.617, 1.239, 12.515], [5.83, 8.5, 12.488], [8.552, 7.719, 10.868], [10.019, 2.656, 14.272], [9.209, 6.753, 8.227], [0.376, 6.528, 6.408], [5.028, 0.92, 8.477], [7.937, 9.306, 13.814], [9.854, 1.72, 8.891], [5.696, 10.062, 7.977], [9.309, 6.097, 6.778], [1.32, 4.409, 7.39], [2.976, 4.388, 12.33], [6.894, 10.813, 23.818], [9.05, 10.096, 17.978], [1.641, 3.077, 25.583], [5.145, 4.449, 24.108], [1.61, 9.431, 17.69], [7.21, 1.171, 20.591], [3.396, 7.032, 25.211], [1.672, 9.44, 21.922], [1.644, 4.447, 24.11], [5.195, 10.958, 19.996], [8.644, 9.699, 24.11], [5.023, 1.715, 21.623], [5.147, 5.887, 25.634], [6.744, 2.911, 21.494], [0.035, 8.05, 21.588], [6.893, 8.287, 23.626], [-0.104, 7.034, 25.211], [-0.109, 8.286, 23.626], [8.644, 8.328, 25.584], [5.206, 9.524, 21.948], [-0.112, 8.23, 17.826], [5.146, 0.637, 25.633], [1.556, 5.622, 20.301], [8.608, 7.128, 17.867], [1.756, 6.971, 21.787], [8.631, 3.761, 21.795], [1.641, 8.327, 25.586], [3.536, 1.698, 19.63], [1.643, 9.698, 24.112], [6.896, 7.034, 25.21], [3.389, 8.286, 23.627], [7.023, 1.287, 15.848], [-0.106, 1.784, 25.208], [-0.106, 10.812, 23.82], [0.052, 2.921, 21.456], [7.018, 6.699, 20.202], [1.71, 1.771, 21.572], [9.958, 6.314, 20.874], [-0.11, 3.036, 23.624], [9.735, 5.282, 14.14], [0.302, 3.991, 19.758], [6.749, 7.702, 18.313], [6.697, 8.196, 21.57], [8.644, 0.637, 25.634], [3.388, 3.036, 23.625], [5.105, 5.561, 20.26], [-0.104, 5.563, 23.821], [1.645, 0.636, 25.634], [1.646, 4.275, 21.99], [5.142, 3.079, 25.579], [3.71, 9.479, 19.851], [3.395, 8.238, 21.465], [1.647, 5.886, 25.635], [3.395, 1.785, 25.209], [8.642, 3.079, 25.58], [3.395, 5.562, 23.82], [5.142, 8.328, 25.582], [8.645, 4.45, 24.108], [6.534, 4.063, 19.894], [6.895, 1.785, 25.207], [3.394, 10.812, 23.82], [-0.178, 9.041, 19.858], [3.385, 6.775, 19.953], [5.144, 9.7, 24.11], [3.354, 2.871, 21.413], [6.89, 3.038, 23.623], [5.081, 4.26, 21.97], [8.651, 10.37, 19.942], [8.646, 5.887, 25.634], [8.605, 9.197, 21.846], [6.895, 5.564, 23.818], [5.078, 6.973, 21.768], [2.245, 10.082, 15.335], [0.967, 6.77, 18.73], [6.778, 9.244, 19.762], [3.112, 3.146, 17.648], [4.331, 0.458, 14.869], [1.392, 6.477, 14.471], [9.477, 3.624, 12.122], [3.321, 4.308, 19.879], [2.941, 5.219, 16.618], [7.977, 6.778, 13.34], [9.768, 10.143, 12.41], [4.989, 5.627, 15.564], [1.287, 1.772, 17.504], [7.39, 10.102, 11.501], [5.433, 6.182, 18.205], [5.407, 3.268, 16.509], [5.845, 9.294, 15.142], [6.722, 7.014, 15.163], [1.941, 1.715, 14.416], [5.511, 8.822, 17.357], [5.547, 2.262, 14.083], [3.174, 7.582, 17.694], [7.957, 2.916, 17.649], [8.675, 4.999, 19.301], [3.737, 7.8, 15.424], [9.632, 1.504, 16.619], [0.788, 7.582, 16.184], [9.905, 1.335, 20.351], [1.608, 10.831, 19.598], [1.965, 8.784, 13.32]]}, "run_times": ["melt and quench of 2 cells with the learned potential PET-MAD, 64 runs (174 atoms): 2,395 to 6,739 s each on 4 vCPUs (AMD EPYC, Intel Xeon).", "r²SCAN relaxation, 128 runs (174 atoms): 139 to 1,175 s each on 16 vCPUs (AMD EPYC, Intel Xeon).", "HSE06 single point, 4 runs (174 atoms): 492 to 1,382 s each on 16 vCPUs (AMD EPYC, Intel Xeon)."]}